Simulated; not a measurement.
{"formula": "FeAuO3", "space_group": "C2/m", "property": "effective masses", "method": {"name": "r²SCAN+U without spin–orbit coupling or phonons, as the bare bands' conductivity masses, averaged over each edge's carriers at 300 K", "program": "The DFT code and BoltzTraP2 26.3.1", "known_error": "We have no test on magnets, whose masses depend strongly on the functional and the U."}, "notes": ["A carrier's mass is the harmonic mean over directions.", "The distance to the next band is the least at one k-point, among the states within 0.1 eV of the edge.", "Spin–orbit coupling on its heavy atoms can change the masses markedly.", "The moments are held in their order, which a real crystal may have lost at 300 K. Another order, even of nearly the same energy, can halve or double a heavy mass.", "Values are capped at 50 mₑ. A heavier mass is only rough, and the interpolation's noise can make it far too light.", "These masses can depend strongly on the U, and with the same U two codes differed by a quarter in one of our tests. Real carriers in such a crystal may hop as small polarons, which are left out.", "The remaining notes are on the crystal's structure and ground state.", "In our tests on oxides, the gap in r²SCAN with a U missed measured ones by 0.5 eV on average, and was about as often too wide as too narrow.", "r²SCAN+U can choose the wrong magnetic order, or give one to a crystal that really has none."], "caution": "Some of these results are doubtful; see the notes after them.", "values": {"electron_mass_mₑ": 1.1, "electron_masses_by_direction_mₑ": {"along b": 0.49, "at 35° from [101]": 1.5, "at 22° from [10−1]": 7.2}, "electron_density_of_states_mass_mₑ": 2.1, "effective_density_of_conduction_states_at_300_K_per_cm3": 7.6e+19, "distance_to_the_next_conduction_band_of_its_spin_eV": 0.52, "hole_mass_mₑ": 2.1, "hole_masses_by_direction_mₑ": {"along c": 0.78, "along b": 7.2, "normal to the bc plane": "over 50"}, "hole_density_of_states_mass_mₑ": 6.4, "effective_density_of_valence_states_at_300_K_per_cm3": 4.1e+20, "distance_to_the_next_valence_band_of_its_spin_eV": 0.36}, "structure": {"cell": {"a": 10.151, "b": 8.371, "c": 3.003, "beta": 102.91}, "sites": [["Fe", "4i", 0.1778, 0, 0.7024], ["Au", "4g", 0, 0.3161, 0], ["O", "4i", 0.3704, 0, 0.8239], ["O", "8j", 0.1381, 0.1477, 0.1699]], "relaxed_in": "r²SCAN+U (U = 2.5 eV on Fe)", "starting_structure": "a calculated one from the Alexandria database"}, "ground_state": {"method": "r²SCAN+U", "program": "dft", "energy_above_hull_meV_per_atom": 118, "magnetic_order": "antiferromagnetic"}, "notes_on_the_results": {"notes": ["Holes: 0.78 mₑ along c, 7.16 along b and 230 normal to the bc plane, with a harmonic mean of 2.11. Their density-of-states mass, with all bands and valleys, is 6.42 mₑ. At the edge's own wavevector, the next band of its spin lies 0.47 eV lower. Among the states within 0.1 eV of the edge, that vertical distance falls to about 0.36 eV.", "The gap of these bands, 0.82 eV, is well under HSE06's, 1.91, but HSE06 can overstate the gaps of such compounds, so either may be the nearer.", "The magnetic cell is twice as large as the crystal's primitive cell. That folds the bands, so the next band can be the same one, brought from another wavevector."]}, "run_times": {"this_property": ["r²SCAN+U single point with band energies, 6 runs (20 atoms, 144 k-points, spin-polarised): from 15 s (bands at 1 k-point) to 74 s (bands at 320 k-points) on 16 vCPUs (AMD EPYC), summing to 4.3 min.", "BoltzTraP2, band interpolation and Boltzmann transport (20 atoms, 8 bands, 594 irreducible k-points): 7 s on 4 vCPUs (Intel Xeon).", "Together these used 69 vCPU-minutes."]}}